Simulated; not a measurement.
{"formula": "OsSe2Br12", "space_group": "C2/m", "property": "Mössbauer parameters", "of": {"nucleus": "189Os"}, "method": {"name": "r²SCAN+rVV10", "program": "dft", "known_error": "These runs use the DFT code's usual PAW data, as the ground state did."}, "notes": ["The parameters are for atoms at rest. Velocities are for the γ ray of 36.2 keV. The coupling is eQVzz, for the ground level's tabulated quadrupole moment Q of +860 mb (Stone, IAEA, INDC(NDS)-0833, 2021).", "The hyperfine field rests on the calculated magnetic order, leaves out its orbital and dipolar parts, which can be as large, and isn't given as a value. It has hardly been tested at this nucleus, and may be several times off.", "The isomer shift is against a source of ¹⁸⁹Ir, from the density at the nucleus by a straight line that is fitted to the measured shifts of 5 sites. So few sites, none of them in an alloy, make the known error itself unsure, and three of them are complex ions, which we calculated in salts of our own choice. We haven't compared this nucleus's calculated couplings with measured ones.", "Spin–orbit coupling is left out, which can move the gradients at and beside Os. In our tests it moved some heavy elements' by next to nothing, and Bi's in Bi₂Se₃ by over half.", "The gradients are those of the magnetic state, whose order, uneven filling of the orbitals or slight distortion can give a site a gradient or an asymmetry that the structure's symmetry forbids.", "The gradient at Os depends on how its open d shell is filled, which spin–orbit coupling, left out here, can change. In our tests on four salts of Fe with nearly degenerate d orbitals, the splittings were mostly 1.6 to 3 times too large.", "The remaining notes are on the crystal's structure and ground state.", "Without a U, the gap in r²SCAN+rVV10 of a compound with moments on an open d shell can be several times too narrow.", "The magnetic orders were compared without spin–orbit coupling, which is strong on Os, and can change which is lowest.", "r²SCAN+rVV10 can choose the wrong magnetic order, or give one to a crystal that really has none."], "structure": {"cell": {"a": 14.012, "b": 11.118, "c": 6.427, "beta": 114.08}, "sites": [["Os", "2a", 0, 0, 0], ["Se", "4i", 0.2837, 0, 0.2804], ["Br", "4i", 0.1213, 0, 0.8074], ["Br", "4i", 0.3597, 0, 0.6851], ["Br", "8j", 0.1095, 0.1572, 0.2643], ["Br", "8j", 0.1246, 0.3373, 0.7915]], "relaxed_in": "r²SCAN+rVV10", "starting_structure": "a calculated one from the Materials Project"}, "values": {"sites": {"Os": {"isomer_shift_mm_per_s": 0.92, "quadrupole_coupling_mm_per_s": -24.97, "Vzz_1e21_V_per_m2": -35.1, "asymmetry": 0.29, "Vzz_axis": "at 55° to its shortest bond (to Br)", "contact_hyperfine_field_T": null}}}, "ground_state": {"method": "r²SCAN+rVV10", "program": "dft", "energy_above_hull_meV_per_atom": 2, "magnetic_order": "antiferromagnetic"}, "notes_on_the_results": {"notes": ["At Os the calculation gives a contact hyperfine field of size 36.8 T.", "By Löwdin's projections in the DFT code, Os's d orbitals hold 6.53 electrons, and dxy + dx²−y² − (dxz + dyz)/2 − dz² is −0.54, with z along the axis of Vzz. These counts move charge from anions to cations, so they compare only between sites with like neighbours, and to about 0.03 electron. A positive imbalance makes Vzz more positive, but uneven p orbitals, which aren't counted, often outweigh it."]}, "run_times": {"this_property": ["r²SCAN+rVV10 single point with electric field gradients (30 atoms, 48 k-points, spin-polarised): 49 s on 16 vCPUs (Intel Xeon).", "r²SCAN+rVV10 single point (30 atoms, 48 k-points, spin-polarised): 1.7 min on 16 vCPUs (AMD EPYC).", "Together these used 40 vCPU-minutes."]}}